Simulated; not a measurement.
{"material": "amorphous Zr₀.₉Ba₀.₁O₁.₉ on 4H-SiC", "family": "amorphous insulators on GaN and silicon carbide", "design": {"channel": "4H-SiC", "host": "Zr", "guest": "Ba", "share": 0.1, "nitrogen": 0}, "what": "one periodic stack of amorphous Zr₀.₉Ba₀.₁O₁.₉ and 4H-SiC(0001), with two interfaces", "formula": "Ba3Zr28C120H24O71Si120", "method": "Quenched from the melt with the learned potential PET-MAD, and partly relaxed in r²SCAN with the channel's inner planes held. The barriers use this stack's line-up, HSE06 edges for the channel, and dielectric-dependent PBE0 edges for the vibrating glass. The channel is two mirrored halves, whose backs are capped with hydrogen and face each other across a gap.", "check_against_measurements": {"summary": "Barriers for holes were compared with 18 photoemission values from three groups, mostly of simple oxides on GaN. A change of insulator within one group's values was 0.63 eV off, against 1.03 eV for predicting no change, but among the metal oxides alone it was hardly better than predicting no change. Barriers for electrons failed the same check (1.6 eV off, no better than no change), and oxynitrides, the interface's own dipole and the other properties are unchecked.", "properties": {"barrier for holes": {"bar": "missed, with an error in a change of 0.63 eV, where 0.5 was allowed and predicting no change gives 1.03", "least_change_taken_as_resolved": "0.65 eV"}}, "failed": {"barrier for electrons": "an error in a change of 1.63 eV, against a bar of 0.50 and 1.60 for predicting no change"}}, "known_limit": "Against 12 measured cases on GaN and SiC, ten of this method's conduction edges were within about 0.8 eV, as often high as low. MgO's was about 3 eV too low, and that of an oxide of Al and Ti 1.5 eV too high. So a change in the barrier for electrons between insulators was no better than predicting none.", "caveats": ["By our own rule, a cell is partly crystallised if its cations' strongest Bragg peak is over half a perfect crystal's. Glassy ones have 0.15 to 0.4 of it, and some lie between.", "The hybrid's gaps of these glasses can miss those of real films by about 2 eV either way. Silica's is 9.9 eV against a measured 8.9 (Afanas'ev and Stesmans, 2000), and MgO's barriers on GaN are 2.3 eV for holes and 0.1 for electrons, against a measured 1.2 and 2.8 (Supardan and colleagues, 2019)."], "quench_ps": 13.8, "partly_crystallised": false, "strongest_bragg_peak_of_the_cations": 0.315, "barriers_ev": {"electrons": 0.696, "holes": 1.731}, "r2scan_gap_at_one_k_point_ev": 3.047, "largest_force_left_ev_angstrom": 0.039, "structure_from_learned_potential": {"lattice_angstrom": [[9.228, 5.328, 0.0], [-9.228, 5.328, 0.0], [0.0, 0.0, 43.737]], "sites_fractional": [["Si", 0.999, 0.5018, 0.6255], ["Si", 0.1673, 0.8373, 0.6261], ["Si", 0.0009, 0.0032, 0.627], ["Si", 0.1676, 0.3392, 0.6265], ["Si", 0.3325, 0.6715, 0.6276], ["Si", 0.3324, 0.1726, 0.6268], ["Si", 0.5035, 0.5054, 0.6274], ["Si", 0.6657, 0.8386, 0.6267], ["Si", 0.5009, 0.0074, 0.6262], ["Si", 0.6694, 0.3375, 0.6281], ["Si", 0.8365, 0.6713, 0.6257], ["Si", 0.8358, 0.1689, 0.6279], ["C", 0.1672, 0.6697, 0.6123], ["C", 0.334, 0.0062, 0.6123], ["C", 0.1665, 0.1712, 0.6125], ["C", 0.3363, 0.5058, 0.6131], ["C", 0.4985, 0.8374, 0.6127], ["C", 0.5021, 0.3375, 0.6134], ["C", 0.6675, 0.6714, 0.6128], ["C", 0.8339, 0.0025, 0.6126], ["C", 0.67, 0.1716, 0.613], ["C", 0.8326, 0.5023, 0.612], ["C", 0.0016, 0.8378, 0.6119], ["C", 0.0001, 0.3346, 0.6121], ["Si", 0.167, 0.6672, 0.5691], ["Si", 0.3335, 0.0013, 0.5691], ["Si", 0.1665, 0.1673, 0.5692], ["Si", 0.334, 0.5012, 0.5694], ["Si", 0.4994, 0.8338, 0.5692], ["Si", 0.5005, 0.334, 0.5695], ["Si", 0.6664, 0.6674, 0.5692], ["Si", 0.8334, 0.0005, 0.5693], ["Si", 0.6675, 0.1678, 0.5694], ["Si", 0.8328, 0.4999, 0.569], ["Si", 0.0002, 0.8342, 0.5689], ["Si", 0.9997, 0.3329, 0.5691], ["C", 0.1667, 0.5, 0.5547], ["C", 0.3333, 0.8333, 0.5547], ["C", 0.1667, 1.0, 0.5547], ["C", 0.3333, 0.3333, 0.5547], ["C", 0.5, 0.6667, 0.5547], ["C", 0.5, 0.1667, 0.5547], ["C", 0.6667, 0.5, 0.5547], ["C", 0.8333, 0.8333, 0.5547], ["C", 0.6667, 1.0, 0.5547], ["C", 0.8333, 0.3333, 0.5547], ["C", 0.0, 0.6667, 0.5547], ["C", 0.0, 0.1667, 0.5547], ["Si", 0.1667, 0.5, 0.5114], ["Si", 0.3333, 0.8333, 0.5114], ["Si", 0.1667, 1.0, 0.5114], ["Si", 0.3333, 0.3333, 0.5114], ["Si", 0.5, 0.6667, 0.5114], ["Si", 0.5, 0.1667, 0.5114], ["Si", 0.6667, 0.5, 0.5114], ["Si", 0.8333, 0.8333, 0.5114], ["Si", 0.6667, 1.0, 0.5114], ["Si", 0.8333, 0.3333, 0.5114], ["Si", 0.0, 0.6667, 0.5114], ["Si", 0.0, 0.1667, 0.5114], ["C", 0.1667, 0.6667, 0.497], ["C", 0.3333, 0.0, 0.497], ["C", 0.1667, 0.1667, 0.497], ["C", 0.3333, 0.5, 0.497], ["C", 0.5, 0.8333, 0.497], ["C", 0.5, 0.3333, 0.497], ["C", 0.6667, 0.6667, 0.497], ["C", 0.8333, 0.0, 0.497], ["C", 0.6667, 0.1667, 0.497], ["C", 0.8333, 0.5, 0.497], ["C", 0.0, 0.8333, 0.497], ["C", 0.0, 0.3333, 0.497], ["Si", 0.1667, 0.6667, 0.4539], ["Si", 0.3333, 0.0, 0.4539], ["Si", 0.1667, 0.1667, 0.4539], ["Si", 0.3333, 0.5, 0.4539], ["Si", 0.5, 0.8333, 0.4539], ["Si", 0.5, 0.3333, 0.4539], ["Si", 0.6667, 0.6667, 0.4539], ["Si", 0.8333, 0.0, 0.4539], ["Si", 0.6667, 0.1667, 0.4539], ["Si", 0.8333, 0.5, 0.4539], ["Si", 0.0, 0.8333, 0.4539], ["Si", 0.0, 0.3333, 0.4539], ["C", 1.0, 0.5, 0.4396], ["C", 0.1667, 0.8333, 0.4396], ["C", 0.0, 0.0, 0.4396], ["C", 0.1667, 0.3333, 0.4396], ["C", 0.3333, 0.6667, 0.4396], ["C", 0.3333, 0.1667, 0.4396], ["C", 0.5, 0.5, 0.4396], ["C", 0.6667, 0.8333, 0.4396], ["C", 0.5, 1.0, 0.4396], ["C", 0.6667, 0.3333, 0.4396], ["C", 0.8333, 0.6667, 0.4396], ["C", 0.8333, 0.1667, 0.4396], ["Si", 1.0, 0.5, 0.3963], ["Si", 0.1667, 0.8333, 0.3963], ["Si", 0.0, 0.0, 0.3963], ["Si", 0.1667, 0.3333, 0.3963], ["Si", 0.3333, 0.6667, 0.3963], ["Si", 0.3333, 0.1667, 0.3963], ["Si", 0.5, 0.5, 0.3963], ["Si", 0.6667, 0.8333, 0.3963], ["Si", 0.5, 1.0, 0.3963], ["Si", 0.6667, 0.3333, 0.3963], ["Si", 0.8333, 0.6667, 0.3963], ["Si", 0.8333, 0.1667, 0.3963], ["C", 0.1667, 0.6667, 0.3819], ["C", 0.3333, 0.0, 0.3819], ["C", 0.1667, 0.1667, 0.3819], ["C", 0.3333, 0.5, 0.3819], ["C", 0.5, 0.8333, 0.3819], ["C", 0.5, 0.3333, 0.3819], ["C", 0.6667, 0.6667, 0.3819], ["C", 0.8333, 0.0, 0.3819], ["C", 0.6667, 0.1667, 0.3819], ["C", 0.8333, 0.5, 0.3819], ["C", 0.0, 0.8333, 0.3819], ["C", 0.0, 0.3333, 0.3819], ["H", 0.1667, 0.6667, 0.3574], ["H", 0.3333, 0.0, 0.3574], ["H", 0.1667, 0.1667, 0.3574], ["H", 0.3333, 0.5, 0.3574], ["H", 0.5, 0.8333, 0.3574], ["H", 0.5, 0.3333, 0.3574], ["H", 0.6667, 0.6667, 0.3574], ["H", 0.8333, 0.0, 0.3574], ["H", 0.6667, 0.1667, 0.3574], ["H", 0.8333, 0.5, 0.3574], ["H", 0.0, 0.8333, 0.3574], ["H", 0.0, 0.3333, 0.3574], ["Si", 0.0009, 0.4981, 0.9996], ["Si", 0.1656, 0.8303, 0.0018], ["Si", 0.9993, 0.0007, 0.9999], ["Si", 0.1661, 0.3314, 0.9994], ["Si", 0.3336, 0.6665, 0.0011], ["Si", 0.3315, 0.1656, 0.9997], ["Si", 0.4998, 0.4987, 0.9997], ["Si", 0.6691, 0.8341, 0.0007], ["Si", 0.4974, 0.999, 0.9997], ["Si", 0.6668, 0.3331, 0.999], ["Si", 0.8342, 0.6663, 0.9997], ["Si", 0.8307, 0.1647, 0.9994], ["C", 0.1654, 0.6635, 0.0149], ["C", 0.3323, 0.9997, 0.0144], ["C", 0.1663, 0.1663, 0.0141], ["C", 0.3329, 0.498, 0.014], ["C", 0.5012, 0.8343, 0.0144], ["C", 0.4995, 0.3323, 0.0137], ["C", 0.6667, 0.6653, 0.0141], ["C", 0.8334, 0.0009, 0.0144], ["C", 0.6652, 0.1659, 0.0136], ["C", 0.8344, 0.4995, 0.0137], ["C", 0.9988, 0.8331, 0.0144], ["C", 0.9989, 0.331, 0.0135], ["Si", 0.1661, 0.6657, 0.0579], ["Si", 0.3334, 0.0003, 0.0576], ["Si", 0.1666, 0.1667, 0.0574], ["Si", 0.3332, 0.4993, 0.0574], ["Si", 0.5004, 0.8339, 0.0576], ["Si", 0.4999, 0.3332, 0.0572], ["Si", 0.6666, 0.6662, 0.0575], ["Si", 0.8333, 0.0004, 0.0576], ["Si", 0.6664, 0.1666, 0.0572], ["Si", 0.8336, 0.5, 0.0572], ["Si", 0.9994, 0.8333, 0.0576], ["Si", 0.9998, 0.3329, 0.0572], ["C", 0.1667, 0.5, 0.0718], ["C", 0.3333, 0.8333, 0.0718], ["C", 0.1667, 1.0, 0.0718], ["C", 0.3333, 0.3333, 0.0718], ["C", 0.5, 0.6667, 0.0718], ["C", 0.5, 0.1667, 0.0718], ["C", 0.6667, 0.5, 0.0718], ["C", 0.8333, 0.8333, 0.0718], ["C", 0.6667, 1.0, 0.0718], ["C", 0.8333, 0.3333, 0.0718], ["C", 0.0, 0.6667, 0.0718], ["C", 0.0, 0.1667, 0.0718], ["Si", 0.1667, 0.5, 0.1151], ["Si", 0.3333, 0.8333, 0.1151], ["Si", 0.1667, 1.0, 0.1151], ["Si", 0.3333, 0.3333, 0.1151], ["Si", 0.5, 0.6667, 0.1151], ["Si", 0.5, 0.1667, 0.1151], ["Si", 0.6667, 0.5, 0.1151], ["Si", 0.8333, 0.8333, 0.1151], ["Si", 0.6667, 1.0, 0.1151], ["Si", 0.8333, 0.3333, 0.1151], ["Si", 0.0, 0.6667, 0.1151], ["Si", 0.0, 0.1667, 0.1151], ["C", 0.1667, 0.6667, 0.1296], ["C", 0.3333, 0.0, 0.1296], ["C", 0.1667, 0.1667, 0.1296], ["C", 0.3333, 0.5, 0.1296], ["C", 0.5, 0.8333, 0.1296], ["C", 0.5, 0.3333, 0.1296], ["C", 0.6667, 0.6667, 0.1296], ["C", 0.8333, 0.0, 0.1296], ["C", 0.6667, 0.1667, 0.1296], ["C", 0.8333, 0.5, 0.1296], ["C", 0.0, 0.8333, 0.1296], ["C", 0.0, 0.3333, 0.1296], ["Si", 0.1667, 0.6667, 0.1727], ["Si", 0.3333, 0.0, 0.1727], ["Si", 0.1667, 0.1667, 0.1727], ["Si", 0.3333, 0.5, 0.1727], ["Si", 0.5, 0.8333, 0.1727], ["Si", 0.5, 0.3333, 0.1727], ["Si", 0.6667, 0.6667, 0.1727], ["Si", 0.8333, 0.0, 0.1727], ["Si", 0.6667, 0.1667, 0.1727], ["Si", 0.8333, 0.5, 0.1727], ["Si", 0.0, 0.8333, 0.1727], ["Si", 0.0, 0.3333, 0.1727], ["C", 1.0, 0.5, 0.187], ["C", 0.1667, 0.8333, 0.187], ["C", 0.0, 0.0, 0.187], ["C", 0.1667, 0.3333, 0.187], ["C", 0.3333, 0.6667, 0.187], ["C", 0.3333, 0.1667, 0.187], ["C", 0.5, 0.5, 0.187], ["C", 0.6667, 0.8333, 0.187], ["C", 0.5, 1.0, 0.187], ["C", 0.6667, 0.3333, 0.187], ["C", 0.8333, 0.6667, 0.187], ["C", 0.8333, 0.1667, 0.187], ["Si", 1.0, 0.5, 0.2303], ["Si", 0.1667, 0.8333, 0.2303], ["Si", 0.0, 0.0, 0.2303], ["Si", 0.1667, 0.3333, 0.2303], ["Si", 0.3333, 0.6667, 0.2303], ["Si", 0.3333, 0.1667, 0.2303], ["Si", 0.5, 0.5, 0.2303], ["Si", 0.6667, 0.8333, 0.2303], ["Si", 0.5, 1.0, 0.2303], ["Si", 0.6667, 0.3333, 0.2303], ["Si", 0.8333, 0.6667, 0.2303], ["Si", 0.8333, 0.1667, 0.2303], ["C", 0.1667, 0.6667, 0.2447], ["C", 0.3333, 0.0, 0.2447], ["C", 0.1667, 0.1667, 0.2447], ["C", 0.3333, 0.5, 0.2447], ["C", 0.5, 0.8333, 0.2447], ["C", 0.5, 0.3333, 0.2447], ["C", 0.6667, 0.6667, 0.2447], ["C", 0.8333, 0.0, 0.2447], ["C", 0.6667, 0.1667, 0.2447], ["C", 0.8333, 0.5, 0.2447], ["C", 0.0, 0.8333, 0.2447], ["C", 0.0, 0.3333, 0.2447], ["H", 0.1667, 0.6667, 0.2692], ["H", 0.3333, 0.0, 0.2692], ["H", 0.1667, 0.1667, 0.2692], ["H", 0.3333, 0.5, 0.2692], ["H", 0.5, 0.8333, 0.2692], ["H", 0.5, 0.3333, 0.2692], ["H", 0.6667, 0.6667, 0.2692], ["H", 0.8333, 0.0, 0.2692], ["H", 0.6667, 0.1667, 0.2692], ["H", 0.8333, 0.5, 0.2692], ["H", 0.0, 0.8333, 0.2692], ["H", 0.0, 0.3333, 0.2692], ["O", 0.1715, 0.8473, 0.663], ["O", 0.2587, 0.1157, 0.9027], ["O", 0.3301, 0.677, 0.6662], ["Zr", 0.2471, 0.4972, 0.8732], ["Zr", 0.2928, 0.9776, 0.9303], ["O", 0.4244, 0.7256, 0.7289], ["O", 0.6903, 0.028, 0.7131], ["O", 0.2242, 0.7578, 0.8331], ["O", 0.3429, 0.6704, 0.9641], ["O", 0.2322, 0.935, 0.7769], ["O", 0.671, 0.6725, 0.9135], ["O", 0.3632, 0.5106, 0.9119], ["O", 0.0859, 0.4174, 0.8403], ["Zr", 0.1324, 0.0799, 0.7612], ["O", 0.9314, 0.3732, 0.7184], ["O", 0.5013, 0.3523, 0.9059], ["O", 0.3912, 0.2633, 0.7854], ["O", 0.224, 0.4258, 0.7208], ["Zr", 0.4274, 0.1649, 0.8675], ["Zr", 0.2483, 0.9986, 0.6951], ["O", 0.3741, 0.9349, 0.717], ["Zr", 0.3298, 0.3598, 0.6951], ["O", 0.3144, 0.3707, 0.8515], ["O", 0.837, 0.1633, 0.6658], ["O", 0.7655, 0.5073, 0.7289], ["Zr", 0.6634, 0.7834, 0.8692], ["O", 0.1239, 0.2793, 0.9024], ["O", 0.9733, 0.0937, 0.7346], ["Zr", 0.4951, 0.6892, 0.9354], ["O", 0.3656, 0.5308, 0.7942], ["O", 0.6206, 0.2236, 0.7372], ["Ba", 0.0335, 0.113, 0.8528], ["Zr", 0.6463, 0.0651, 0.9258], ["Zr", 0.4707, 0.4253, 0.8195], ["O", 0.6932, 0.8063, 0.7774], ["O", 0.8178, 0.2193, 0.9038], ["O", 0.85, 0.933, 0.8917], ["O", 0.7504, 0.7878, 0.7157], ["O", 0.0011, 0.0066, 0.6645], ["O", 0.4879, 0.0384, 0.8455], ["O", 0.6747, 0.9168, 0.8376], ["Zr", 0.0609, 0.6606, 0.927], ["O", 0.6754, 0.8329, 0.963], ["O", 0.5, 0.0142, 0.6639], ["Zr", 0.1317, 0.4213, 0.7961], ["O", 0.6447, 0.6295, 0.8372], ["O", 0.8352, 0.6699, 0.6627], ["O", 0.4283, 0.6875, 0.8611], ["Zr", 0.5034, 0.8643, 0.6928], ["O", 0.116, 0.6617, 0.723], ["Ba", 0.8677, 0.4758, 0.8493], ["Zr", 0.4452, 0.8498, 0.8314], ["O", 0.509, 0.5041, 0.666], ["O", 0.2605, 0.7963, 0.9111], ["O", 0.4906, 0.0009, 0.9619], ["O", 0.1676, 0.8218, 0.9648], ["O", 0.3236, 0.162, 0.9618], ["O", 0.8544, 0.5424, 0.9068], ["O", 0.1782, 0.357, 0.6641], ["O", 0.008, 0.4947, 0.9614], ["O", 0.6153, 0.5283, 0.7808], ["Zr", 0.2912, 0.8046, 0.7556], ["O", 0.9191, 0.6386, 0.7884], ["O", 0.0475, 0.8428, 0.9167], ["O", 0.0975, 0.2256, 0.7882], ["O", 0.3229, 0.1806, 0.6649], ["O", 0.9992, 0.4953, 0.6623], ["O", 0.5782, 0.8679, 0.9077], ["Zr", 0.8029, 0.7293, 0.8018], ["O", 0.1598, 0.6044, 0.7744], ["O", 0.5012, 0.5, 0.9614], ["O", 0.5699, 0.3349, 0.8427], ["Zr", 0.3053, 0.2993, 0.9268], ["O", 0.5055, 0.4972, 0.7253], ["Zr", 0.7043, 0.6036, 0.6978], ["Zr", 0.1352, 0.5204, 0.6958], ["O", 0.3306, 0.2091, 0.7251], ["O", 0.6573, 0.8465, 0.6644], ["Zr", 0.5098, 0.6535, 0.7617], ["Zr", 0.8635, 0.9916, 0.6983], ["Zr", 0.8775, 0.8519, 0.9303], ["O", 0.4566, 0.8373, 0.7847], ["O", 0.4925, 0.0919, 0.9065], ["Zr", 0.9471, 0.525, 0.7544], ["O", 0.8351, 0.6662, 0.9617], ["O", 0.0956, 0.9429, 0.7242], ["O", 0.6697, 0.3418, 0.9618], ["O", 0.8255, 0.1657, 0.9613], ["Ba", 0.7697, 0.0822, 0.7738], ["Zr", 0.675, 0.4853, 0.93], ["Zr", 0.7408, 0.2455, 0.6989], ["O", 0.2396, 0.0564, 0.8421], ["Zr", 0.1324, 0.8709, 0.82], ["O", 0.1624, 0.3253, 0.9615], ["Zr", 0.9967, 0.3234, 0.9295], ["Zr", 0.5298, 0.34, 0.7507], ["O", 0.0868, 0.5058, 0.9021], ["O", 0.9189, 0.3676, 0.7841], ["O", 0.9347, 0.7816, 0.8406], ["O", 0.6753, 0.3373, 0.6661], ["O", 0.9921, 0.9368, 0.7918], ["O", 0.9908, 0.9999, 0.9627]]}, "structure_after_r2scan": {"lattice_angstrom": [[9.228, 5.328, 0.0], [-9.228, 5.328, 0.0], [0.0, 0.0, 43.737]], "sites_fractional": [["Si", 0.9999, 0.5005, 0.6257], ["Si", 0.1657, 0.8336, 0.6253], ["Si", 0.9978, 0.0015, 0.6272], ["Si", 0.1668, 0.3359, 0.6264], ["Si", 0.3331, 0.6693, 0.6276], ["Si", 0.3301, 0.1656, 0.6268], ["Si", 0.5003, 0.4997, 0.627], ["Si", 0.6666, 0.8357, 0.6272], ["Si", 0.5008, 0.0043, 0.6265], ["Si", 0.6685, 0.3354, 0.6281], ["Si", 0.8362, 0.6708, 0.6257], ["Si", 0.8333, 0.1693, 0.6268], ["C", 0.1674, 0.6675, 0.612], ["C", 0.3334, 0.002, 0.6122], ["C", 0.1655, 0.168, 0.6127], ["C", 0.3351, 0.503, 0.613], ["C", 0.4995, 0.8353, 0.613], ["C", 0.4997, 0.3327, 0.6134], ["C", 0.666, 0.6678, 0.6129], ["C", 0.8323, 0.0014, 0.6126], ["C", 0.667, 0.17, 0.6125], ["C", 0.8329, 0.5014, 0.6124], ["C", 0.0005, 0.8366, 0.6118], ["C", 0.0006, 0.3339, 0.6119], ["Si", 0.1671, 0.6667, 0.569], ["Si", 0.3335, 0.0006, 0.569], ["Si", 0.1661, 0.1666, 0.5693], ["Si", 0.3338, 0.5008, 0.5694], ["Si", 0.4997, 0.8334, 0.5694], ["Si", 0.5001, 0.3328, 0.5695], ["Si", 0.6661, 0.6668, 0.5693], ["Si", 0.8331, 0.0001, 0.5693], ["Si", 0.6667, 0.1675, 0.5693], ["Si", 0.8329, 0.4998, 0.5692], ["Si", 0.9999, 0.834, 0.5689], ["Si", 0.0001, 0.333, 0.569], ["C", 0.1667, 0.5, 0.5547], ["C", 0.3333, 0.8333, 0.5547], ["C", 0.1667, 1.0, 0.5547], ["C", 0.3333, 0.3333, 0.5547], ["C", 0.5, 0.6667, 0.5547], ["C", 0.5, 0.1667, 0.5547], ["C", 0.6667, 0.5, 0.5547], ["C", 0.8333, 0.8333, 0.5547], ["C", 0.6667, 1.0, 0.5547], ["C", 0.8333, 0.3333, 0.5547], ["C", 0.0, 0.6667, 0.5547], ["C", 0.0, 0.1667, 0.5547], ["Si", 0.1667, 0.5, 0.5114], ["Si", 0.3333, 0.8333, 0.5114], ["Si", 0.1667, 1.0, 0.5114], ["Si", 0.3333, 0.3333, 0.5114], ["Si", 0.5, 0.6667, 0.5114], ["Si", 0.5, 0.1667, 0.5114], ["Si", 0.6667, 0.5, 0.5114], ["Si", 0.8333, 0.8333, 0.5114], ["Si", 0.6667, 1.0, 0.5114], ["Si", 0.8333, 0.3333, 0.5114], ["Si", 0.0, 0.6667, 0.5114], ["Si", 0.0, 0.1667, 0.5114], ["C", 0.1667, 0.6667, 0.497], ["C", 0.3333, 0.0, 0.497], ["C", 0.1667, 0.1667, 0.497], ["C", 0.3333, 0.5, 0.497], ["C", 0.5, 0.8333, 0.497], ["C", 0.5, 0.3333, 0.497], ["C", 0.6667, 0.6667, 0.497], ["C", 0.8333, 0.0, 0.497], ["C", 0.6667, 0.1667, 0.497], ["C", 0.8333, 0.5, 0.497], ["C", 0.0, 0.8333, 0.497], ["C", 0.0, 0.3333, 0.497], ["Si", 0.1667, 0.6667, 0.4539], ["Si", 0.3333, 0.0, 0.4539], ["Si", 0.1667, 0.1667, 0.4539], ["Si", 0.3333, 0.5, 0.4539], ["Si", 0.5, 0.8333, 0.4539], ["Si", 0.5, 0.3333, 0.4539], ["Si", 0.6667, 0.6667, 0.4539], ["Si", 0.8333, 0.0, 0.4539], ["Si", 0.6667, 0.1667, 0.4539], ["Si", 0.8333, 0.5, 0.4539], ["Si", 0.0, 0.8333, 0.4539], ["Si", 0.0, 0.3333, 0.4539], ["C", 1.0, 0.5, 0.4396], ["C", 0.1667, 0.8333, 0.4396], ["C", 0.0, 0.0, 0.4396], ["C", 0.1667, 0.3333, 0.4396], ["C", 0.3333, 0.6667, 0.4396], ["C", 0.3333, 0.1667, 0.4396], ["C", 0.5, 0.5, 0.4396], ["C", 0.6667, 0.8333, 0.4396], ["C", 0.5, 1.0, 0.4396], ["C", 0.6667, 0.3333, 0.4396], ["C", 0.8333, 0.6667, 0.4396], ["C", 0.8333, 0.1667, 0.4396], ["Si", 1.0, 0.5, 0.3963], ["Si", 0.1667, 0.8333, 0.3963], ["Si", 0.0, 0.0, 0.3963], ["Si", 0.1667, 0.3333, 0.3963], ["Si", 0.3333, 0.6667, 0.3963], ["Si", 0.3333, 0.1667, 0.3963], ["Si", 0.5, 0.5, 0.3963], ["Si", 0.6667, 0.8333, 0.3963], ["Si", 0.5, 1.0, 0.3963], ["Si", 0.6667, 0.3333, 0.3963], ["Si", 0.8333, 0.6667, 0.3963], ["Si", 0.8333, 0.1667, 0.3963], ["C", 0.1667, 0.6667, 0.3819], ["C", 0.3333, 0.0, 0.3819], ["C", 0.1667, 0.1667, 0.3819], ["C", 0.3333, 0.5, 0.3819], ["C", 0.5, 0.8333, 0.3819], ["C", 0.5, 0.3333, 0.3819], ["C", 0.6667, 0.6667, 0.3819], ["C", 0.8333, 0.0, 0.3819], ["C", 0.6667, 0.1667, 0.3819], ["C", 0.8333, 0.5, 0.3819], ["C", 0.0, 0.8333, 0.3819], ["C", 0.0, 0.3333, 0.3819], ["H", 0.1667, 0.6667, 0.3574], ["H", 0.3333, 0.0, 0.3574], ["H", 0.1667, 0.1667, 0.3574], ["H", 0.3333, 0.5, 0.3574], ["H", 0.5, 0.8333, 0.3574], ["H", 0.5, 0.3333, 0.3574], ["H", 0.6667, 0.6667, 0.3574], ["H", 0.8333, 0.0, 0.3574], ["H", 0.6667, 0.1667, 0.3574], ["H", 0.8333, 0.5, 0.3574], ["H", 0.0, 0.8333, 0.3574], ["H", 0.0, 0.3333, 0.3574], ["Si", 0.0013, 0.497, 0.9994], ["Si", 0.1658, 0.829, 0.0016], ["Si", 0.9989, 0.9991, 0.9997], ["Si", 0.166, 0.3302, 0.9994], ["Si", 0.334, 0.6654, 0.0009], ["Si", 0.3314, 0.1641, 0.9999], ["Si", 0.4996, 0.4973, 0.9997], ["Si", 0.6687, 0.8326, 0.0005], ["Si", 0.4979, 0.9977, 0.9998], ["Si", 0.6666, 0.3316, 0.9992], ["Si", 0.8338, 0.665, 0.9998], ["Si", 0.831, 0.1638, 0.9993], ["C", 0.166, 0.6626, 0.0148], ["C", 0.3324, 0.9984, 0.0143], ["C", 0.1659, 0.1649, 0.0141], ["C", 0.3328, 0.497, 0.014], ["C", 0.5012, 0.8331, 0.0144], ["C", 0.4994, 0.3311, 0.0138], ["C", 0.6665, 0.6642, 0.0141], ["C", 0.8333, 0.9997, 0.0143], ["C", 0.6656, 0.1649, 0.0136], ["C", 0.8347, 0.4985, 0.0135], ["C", 0.9992, 0.832, 0.0142], ["C", 0.9991, 0.3302, 0.0135], ["Si", 0.1662, 0.6654, 0.0577], ["Si", 0.3333, 1.0, 0.0575], ["Si", 0.1664, 0.1663, 0.0573], ["Si", 0.3331, 0.4991, 0.0573], ["Si", 0.5004, 0.8336, 0.0575], ["Si", 0.4998, 0.3329, 0.0572], ["Si", 0.6665, 0.666, 0.0574], ["Si", 0.8332, 0.0002, 0.0574], ["Si", 0.6664, 0.1663, 0.0572], ["Si", 0.8337, 0.4998, 0.0571], ["Si", 0.9995, 0.8331, 0.0574], ["Si", 0.9997, 0.3327, 0.0572], ["C", 0.1667, 0.5, 0.0718], ["C", 0.3333, 0.8333, 0.0718], ["C", 0.1667, 1.0, 0.0718], ["C", 0.3333, 0.3333, 0.0718], ["C", 0.5, 0.6667, 0.0718], ["C", 0.5, 0.1667, 0.0718], ["C", 0.6667, 0.5, 0.0718], ["C", 0.8333, 0.8333, 0.0718], ["C", 0.6667, 1.0, 0.0718], ["C", 0.8333, 0.3333, 0.0718], ["C", 0.0, 0.6667, 0.0718], ["C", 0.0, 0.1667, 0.0718], ["Si", 0.1667, 0.5, 0.1151], ["Si", 0.3333, 0.8333, 0.1151], ["Si", 0.1667, 1.0, 0.1151], ["Si", 0.3333, 0.3333, 0.1151], ["Si", 0.5, 0.6667, 0.1151], ["Si", 0.5, 0.1667, 0.1151], ["Si", 0.6667, 0.5, 0.1151], ["Si", 0.8333, 0.8333, 0.1151], ["Si", 0.6667, 1.0, 0.1151], ["Si", 0.8333, 0.3333, 0.1151], ["Si", 0.0, 0.6667, 0.1151], ["Si", 0.0, 0.1667, 0.1151], ["C", 0.1667, 0.6667, 0.1296], ["C", 0.3333, 0.0, 0.1296], ["C", 0.1667, 0.1667, 0.1296], ["C", 0.3333, 0.5, 0.1296], ["C", 0.5, 0.8333, 0.1296], ["C", 0.5, 0.3333, 0.1296], ["C", 0.6667, 0.6667, 0.1296], ["C", 0.8333, 0.0, 0.1296], ["C", 0.6667, 0.1667, 0.1296], ["C", 0.8333, 0.5, 0.1296], ["C", 0.0, 0.8333, 0.1296], ["C", 0.0, 0.3333, 0.1296], ["Si", 0.1667, 0.6667, 0.1727], ["Si", 0.3333, 0.0, 0.1727], ["Si", 0.1667, 0.1667, 0.1727], ["Si", 0.3333, 0.5, 0.1727], ["Si", 0.5, 0.8333, 0.1727], ["Si", 0.5, 0.3333, 0.1727], ["Si", 0.6667, 0.6667, 0.1727], ["Si", 0.8333, 0.0, 0.1727], ["Si", 0.6667, 0.1667, 0.1727], ["Si", 0.8333, 0.5, 0.1727], ["Si", 0.0, 0.8333, 0.1727], ["Si", 0.0, 0.3333, 0.1727], ["C", 1.0, 0.5, 0.187], ["C", 0.1667, 0.8333, 0.187], ["C", 0.0, 0.0, 0.187], ["C", 0.1667, 0.3333, 0.187], ["C", 0.3333, 0.6667, 0.187], ["C", 0.3333, 0.1667, 0.187], ["C", 0.5, 0.5, 0.187], ["C", 0.6667, 0.8333, 0.187], ["C", 0.5, 1.0, 0.187], ["C", 0.6667, 0.3333, 0.187], ["C", 0.8333, 0.6667, 0.187], ["C", 0.8333, 0.1667, 0.187], ["Si", 1.0, 0.5, 0.2303], ["Si", 0.1667, 0.8333, 0.2303], ["Si", 0.0, 0.0, 0.2303], ["Si", 0.1667, 0.3333, 0.2303], ["Si", 0.3333, 0.6667, 0.2303], ["Si", 0.3333, 0.1667, 0.2303], ["Si", 0.5, 0.5, 0.2303], ["Si", 0.6667, 0.8333, 0.2303], ["Si", 0.5, 1.0, 0.2303], ["Si", 0.6667, 0.3333, 0.2303], ["Si", 0.8333, 0.6667, 0.2303], ["Si", 0.8333, 0.1667, 0.2303], ["C", 0.1667, 0.6667, 0.2447], ["C", 0.3333, 0.0, 0.2447], ["C", 0.1667, 0.1667, 0.2447], ["C", 0.3333, 0.5, 0.2447], ["C", 0.5, 0.8333, 0.2447], ["C", 0.5, 0.3333, 0.2447], ["C", 0.6667, 0.6667, 0.2447], ["C", 0.8333, 0.0, 0.2447], ["C", 0.6667, 0.1667, 0.2447], ["C", 0.8333, 0.5, 0.2447], ["C", 0.0, 0.8333, 0.2447], ["C", 0.0, 0.3333, 0.2447], ["H", 0.1667, 0.6667, 0.2692], ["H", 0.3333, 0.0, 0.2692], ["H", 0.1667, 0.1667, 0.2692], ["H", 0.3333, 0.5, 0.2692], ["H", 0.5, 0.8333, 0.2692], ["H", 0.5, 0.3333, 0.2692], ["H", 0.6667, 0.6667, 0.2692], ["H", 0.8333, 0.0, 0.2692], ["H", 0.6667, 0.1667, 0.2692], ["H", 0.8333, 0.5, 0.2692], ["H", 0.0, 0.8333, 0.2692], ["H", 0.0, 0.3333, 0.2692], ["O", 0.1676, 0.8378, 0.6623], ["O", 0.2585, 0.1126, 0.9031], ["O", 0.3333, 0.6728, 0.6661], ["Zr", 0.2524, 0.4889, 0.8724], ["Zr", 0.2951, 0.9763, 0.9306], ["O", 0.4428, 0.7305, 0.7313], ["O", 0.7025, 0.0107, 0.7117], ["O", 0.2319, 0.7518, 0.8325], ["O", 0.3444, 0.6686, 0.9638], ["O", 0.2109, 0.9132, 0.7733], ["O", 0.6709, 0.6683, 0.9133], ["O", 0.3641, 0.5072, 0.912], ["O", 0.0969, 0.4054, 0.8384], ["Zr", 0.1094, 0.0497, 0.7603], ["O", 0.9506, 0.3558, 0.7176], ["O", 0.501, 0.3497, 0.9066], ["O", 0.4163, 0.2423, 0.7893], ["O", 0.2478, 0.4299, 0.7207], ["Zr", 0.428, 0.1636, 0.868], ["Zr", 0.2334, 0.9765, 0.6957], ["O", 0.3646, 0.9184, 0.7165], ["Zr", 0.325, 0.3359, 0.695], ["O", 0.3247, 0.3643, 0.8507], ["O", 0.8295, 0.1771, 0.6637], ["O", 0.7723, 0.4595, 0.7244], ["Zr", 0.6649, 0.7745, 0.8683], ["O", 0.1261, 0.276, 0.902], ["O", 0.9454, 0.0557, 0.7383], ["Zr", 0.4958, 0.6876, 0.935], ["O", 0.3803, 0.5139, 0.7887], ["O", 0.6199, 0.1884, 0.7386], ["Ba", 0.0393, 0.108, 0.8519], ["Zr", 0.6484, 0.0638, 0.9259], ["Zr", 0.4818, 0.4182, 0.8184], ["O", 0.6843, 0.7799, 0.7765], ["O", 0.8212, 0.2161, 0.9036], ["O", 0.8541, 0.9217, 0.89], ["O", 0.7191, 0.722, 0.7168], ["O", 0.9926, 0.0023, 0.6647], ["O", 0.4967, 0.0396, 0.8485], ["O", 0.6788, 0.9118, 0.8376], ["Zr", 0.0659, 0.6588, 0.9268], ["O", 0.6744, 0.8305, 0.9628], ["O", 0.5017, 0.009, 0.6641], ["Zr", 0.1475, 0.4096, 0.7942], ["O", 0.6488, 0.6238, 0.8357], ["O", 0.8363, 0.6756, 0.663], ["O", 0.4324, 0.6793, 0.8608], ["Zr", 0.5108, 0.8629, 0.693], ["O", 0.1236, 0.6479, 0.7226], ["Ba", 0.8764, 0.4628, 0.8513], ["Zr", 0.4527, 0.8541, 0.8328], ["O", 0.5014, 0.4865, 0.6654], ["O", 0.265, 0.7964, 0.911], ["O", 0.492, 0.998, 0.962], ["O", 0.1689, 0.8195, 0.9645], ["O", 0.3238, 0.1596, 0.9621], ["O", 0.8558, 0.5366, 0.9078], ["O", 0.1796, 0.3495, 0.6642], ["O", 0.0104, 0.4932, 0.9612], ["O", 0.6278, 0.5051, 0.7786], ["Zr", 0.302, 0.7966, 0.7567], ["O", 0.9242, 0.6299, 0.7831], ["O", 0.0475, 0.8374, 0.9169], ["O", 0.123, 0.2154, 0.7864], ["O", 0.3172, 0.1616, 0.6652], ["O", 0.0039, 0.4971, 0.6626], ["O", 0.5832, 0.8678, 0.9073], ["Zr", 0.804, 0.7092, 0.8004], ["O", 0.1728, 0.5958, 0.7746], ["O", 0.501, 0.4973, 0.9614], ["O", 0.5785, 0.3333, 0.8445], ["Zr", 0.3061, 0.2962, 0.9275], ["O", 0.509, 0.4484, 0.7231], ["Zr", 0.6988, 0.5465, 0.6938], ["Zr", 0.1437, 0.5111, 0.6944], ["O", 0.3074, 0.1745, 0.7269], ["O", 0.6628, 0.839, 0.665], ["Zr", 0.5286, 0.6227, 0.7542], ["Zr", 0.8599, 0.9291, 0.7017], ["Zr", 0.8775, 0.8473, 0.9303], ["O", 0.4646, 0.8746, 0.7872], ["O", 0.4948, 0.0928, 0.9074], ["Zr", 0.96, 0.5102, 0.7534], ["O", 0.833, 0.6641, 0.9618], ["O", 0.0529, 0.9131, 0.7186], ["O", 0.6692, 0.3383, 0.9619], ["O", 0.8276, 0.1654, 0.9612], ["Ba", 0.7494, 0.0596, 0.774], ["Zr", 0.6755, 0.4817, 0.9305], ["Zr", 0.7562, 0.2429, 0.6994], ["O", 0.2384, 0.0413, 0.8425], ["Zr", 0.1336, 0.8577, 0.8193], ["O", 0.1627, 0.3236, 0.9614], ["Zr", 0.9997, 0.3218, 0.9293], ["Zr", 0.5264, 0.2999, 0.752], ["O", 0.0904, 0.5028, 0.901], ["O", 0.9352, 0.3517, 0.7824], ["O", 0.9385, 0.7405, 0.8389], ["O", 0.6769, 0.3446, 0.6667], ["O", 0.982, 0.9204, 0.7947], ["O", 0.9906, 0.9964, 0.9624]]}, "definitions": "The barrier for holes is the channel's valence edge less the insulator's, and that for electrons is the insulator's conduction edge less the channel's. By our own rule, the glass's valence edge passes over one filled level for every 20 anions, which in oxides usually puts it 0.2 to 0.7 eV under the highest, and with nitrogen can put it further. Its conduction edge passes over up to as many empty levels that are spread over fewer than ten atoms.", "run_times": ["r²SCAN and HSE06 on the channel's crystal (8 atoms): 8 s on 16 vCPUs (Intel Xeon).", "melt, quench and vibrations of the glass with PET-MAD, 6 runs (99 atoms): 1,685 to 2,262 s each on 4 vCPUs (AMD EPYC, Intel Xeon).", "r²SCAN relaxation of the glass in the DFT code, 6 runs (99 atoms): 126 to 374 s each on 16 vCPUs (AMD EPYC).", "levels of the glass in the DFT code, once with HSE06 and twice with dielectric-dependent PBE0, 6 runs (99 atoms): 277 to 723 s each on 16 vCPUs (AMD EPYC, Intel Xeon).", "melt and quench of the insulator on the channel with PET-MAD, 10 runs (270 atoms): 706 to 1,478 s each on 16 vCPUs (AMD EPYC, Intel Xeon).", "r²SCAN relaxation of the stack in the DFT code, 10 runs (366 atoms): 231 to 493 s each on 16 vCPUs (AMD EPYC, Intel Xeon)."]}